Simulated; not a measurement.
{"formula": "K2SrNpTe4", "space_group": "P2/m", "property": "altermagnetism and spin splitting", "method": {"name": "r²SCAN+rVV10", "program": "dft", "known_error": "Its classing of a given order agreed with a second analysis for all 137 antiferromagnets in our tests, so it is as sure as the calculated order and structure."}, "notes": ["The values leave out spin–orbit coupling.", "The remaining notes are on the crystal's structure and ground state.", "A partly filled 5f shell has several states in r²SCAN, and a calculation can end in one that is up to 0.1 eV per atom above the lowest, with another gap and another ranking of the magnetic orders.", "The moments on neptunium are the spins alone, without the orbital moment, which opposes the spin and is usually as large or larger. The real moments on neptunium, and their order, may be quite different, or they may vanish.", "r²SCAN+rVV10 can choose the wrong magnetic order, or give one to a crystal that really has none."], "caution": "The crystal's structure or ground state is in some doubt; see the notes after the results.", "values": {"is_altermagnet": false, "largest_spin_moment_within_a_sphere_μB": 3.3}, "structure": {"cell": {"a": 8.133, "b": 4.605, "c": 8.406, "beta": 107.77}, "sites": [["K", "1a", 0, 0, 0], ["K", "1e", 0.5, 0.5, 0], ["Sr", "1f", 0, 0.5, 0.5], ["Np", "1g", 0.5, 0, 0.5], ["Te", "2m", 0.2617, 0, 0.7174], ["Te", "2n", 0.2785, 0.5, 0.288]], "relaxed_in": "r²SCAN+rVV10", "starting_structure": "a calculated one from the Alexandria database"}, "ground_state": {"method": "r²SCAN+rVV10", "program": "dft", "energy_above_hull_meV_per_atom": 43, "magnetic_order": "antiferromagnetic"}, "notes_on_the_results": {"notes": ["In the calculated order, spins are parallel out to 8.13 Å, and opposed in all of the Np–Np pairs at 8.41 Å and in none at 9.21 Å. The real crystal's pattern can be another.", "It isn't an altermagnet, since a translation takes one spin's atoms to the other's, which makes the two spins' bands the same at every k-point. None of the orders that were searched is one.", "The remaining notes are on the crystal's structure and ground state.", "In r²SCAN+rVV10, a gap as narrow as this crystal's is often half the real one, or less."]}}